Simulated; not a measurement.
{"formula": "W2NiIr", "space_group": "Pmm2", "property": "Bader charges", "method": {"name": "r²SCAN, with Bader's analysis of the density", "program": "our DFT code", "known_error": "In our tests on over 100 crystals, our DFT code's and VASP's mean charges of an element differed by 0.01 e in the median, and by about 0.3 e at most, in perchlorates, where our DFT code's match a calculation with all the electrons."}, "notes": ["A Bader charge is not an oxidation state: in a salt it's usually smaller, and in an alloy it also counts how the atoms share the space.", "Our own script averages the atoms' charges, and gives any maximum of the density on a bond between two like atoms of a non-metal or metalloid to those atoms.", "Electrons between the atoms, as in an electride, count as an atom's unless the density has a maximum there.", "The values leave out spin–orbit coupling."], "structure": {"cell": {"a": 2.726, "b": 4.348, "c": 4.755}, "sites": [["W", "1a", 0, 0, 0], ["W", "1b", 0, 0.5, 0.3462], ["Ni", "1c", 0.5, 0, 0.4918], ["Ir", "1d", 0.5, 0.5, 0.8279]], "relaxed_in": "r²SCAN", "starting_structure": "a calculated one from the Alexandria database"}, "values": {"mean_charges_e": {"W": 0.69, "Ni": -0.31, "Ir": -1.06}, "mean_basin_volumes_Å3": {"W": 13.9, "Ni": 11.7, "Ir": 16.9}}, "ground_state": {"method": "r²SCAN", "program": "our DFT code", "energy_above_hull_meV_per_atom": 80, "magnetic_order": "none"}, "run_times": {"this_property": ["Our DFT code, r²SCAN single point with Bader charges (4 atoms, 3,740 k-points): 61 s on 4 vCPUs (AMD EPYC)."]}}